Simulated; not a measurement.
{"property": "the formation energy of a kink in a step, from a kinked vicinal face", "crystal": "fcc Pt", "terrace": "(111)", "step": "the B step (close-packed, with a triangular microfacet)", "kinked_faces": "(9 11 5)", "series": ["Kinks in the B step (close-packed, with a triangular microfacet) on Pt(111), by the kinks' spacing", "Kinks every 2.5 periods in the B step (close-packed, with a triangular microfacet) between the (111) terraces of fcc crystals, by the crystal"], "method": "Plane-wave PAW DFT in VASP 6.6.1, in r²SCAN+rVV10, PBEsol, RPBE and LDA, with the dataset Pt (made for PBE), a cutoff of 400 eV and 0.3 eV of first-order Methfessel–Paxton smearing, from which the energies are extrapolated to none. In rVV10, b is 11.95. PBEsol relaxed the atoms, keeping their symmetry, until no force passed 0.009 eV/Å, with rough real-space projectors and at least 14 k-points in the whole zone. Each method's energy is a single point on that structure, stretched to the method's own bulk lattice, on at least 68 k-points in PBEsol and as dense a mesh in the others. Each slab's energy includes a small correction for the truncation of its Ewald sum. The runs have no spin. There is no spin–orbit, zero-point or thermal term. No reconstruction was tried, though some real faces and edges have one.", "definitions": "At a kink a step moves sideways by one row of atoms. Its energy is that of a vicinal face with regularly kinked steps, less that of its terraces, from flat slabs, and less that of the same length of straight step, from a vicinal face with nearly the same terraces' width and thickness. It includes the kinks' interaction at this spacing. The distance between thermal kinks is an estimate for independent single kinks with no vibrational entropy: a × (1 + exp(ε/kT)/2), where a is the spacing of the edge's atoms and ε is the kink's energy. Each slab was cut from the bulk crystal with a centre of inversion, so that its two faces are alike, and no atom is held. Lengths are in Å, and atoms are listed from the outermost in. Neighbours are those within 3.32 Å as cut. An atom's move and the mean change in its distances to them are from the slab as cut. Its d centre is the mean energy of its filled d states, relative to the Fermi level.", "kink_energy_meV": {"r²SCAN+rVV10": 315, "PBEsol": 317, "RPBE": 262, "LDA": 326}, "changes_in_PBEsol's_kink_energy_in_numerical_checks": {"slabs about 12.5 Å thick in place of 18": "-19 meV (6%)", "a k-mesh about 1.25 times as coarse each way": "-6 meV (2%)", "slabs about 24 Å thick in place of 18": "-19 meV (6%)"}, "trial_with_spin": "In r²SCAN+rVV10, on the relaxation's k-mesh and begun with 1 μB on each transition-metal atom, the thinner kinked slab kept no moment over 0.05 μB.", "mean_distance_between_thermal_kinks_nm": {"25 °C": {"r²SCAN+rVV10": 29000.0, "PBEsol": 32000.0, "RPBE": 3700.0, "LDA": 45000.0}, "200 °C": {"r²SCAN+rVV10": 310.0, "PBEsol": 330.0, "RPBE": 85.0, "LDA": 410.0}, "400 °C": {"r²SCAN+rVV10": 32.0, "PBEsol": 33.0, "RPBE": 13.0, "LDA": 39.0}}, "straight_step's_energy_at_this_thickness_meV_per_period": {"r²SCAN+rVV10": 332, "PBEsol": 354, "RPBE": 229, "LDA": 381}, "in_PBEsol": {"kinked_slabs": [{"kinks'_spacing_ang": 6.9, "terraces'_mean_width_ang": 8.0, "missing_neighbours_per_kink_beyond_the_straight_step's": 1.0, "fall_in_the_kink's_energy_by_relaxation_meV": -13, "face": "(9 11 5)", "atoms": {"Pt": 66}, "thickness_in_the_terrace's_layers": 7.9, "cell_ang": [[7.327, 0.0, 0.0], [2.617, 7.885, 0.0], [0.0, 0.0, 28.9]], "upper_face's_atoms_that_lack_neighbours": ["Pt at 2.40 4.35 22.67; 6 neighbours; moved by +0.04 -0.22 -0.23; bonds -3.9%; d centre -2.55 eV", "Pt at 4.97 3.52 22.46; 7 neighbours; moved by -0.01 -0.18 -0.18; bonds -2.7%; d centre -2.67 eV", "Pt at 7.58 2.76 22.26; 8 neighbours; moved by -0.01 -0.07 -0.11; bonds -1.4%; d centre -2.74 eV", "Pt at 2.87 1.85 22.07; 9 neighbours; moved by -0.01 -0.11 -0.05; bonds -0.9%; d centre -2.84 eV", "Pt at 5.53 1.01 21.87; 9 neighbours; moved by +0.03 -0.08 +0.01; bonds -0.7%; d centre -2.83 eV", "Pt at 0.80 0.20 21.62; 9 neighbours; moved by +0.02 -0.03 +0.02; bonds -0.8%; d centre -2.84 eV", "Pt at 6.06 7.25 21.39; 9 neighbours; moved by +0.04 +0.01 +0.05; bonds -1.0%; d centre -2.85 eV", "Pt at 8.66 6.36 21.24; 10 neighbours; moved by +0.03 -0.01 +0.17; bonds +0.4%; d centre -2.91 eV", "Pt at 3.99 5.57 20.94; 11 neighbours; moved by +0.06 +0.06 +0.12; bonds +0.3%; d centre -3.14 eV", "Pt at 6.59 4.71 20.65; 11 neighbours; moved by +0.04 +0.07 +0.10; bonds +0.3%; d centre -3.11 eV"]}], "straight_slab": {"terraces'_width_ang": 8.0, "face": "(221)", "atoms": {"Pt": 27}, "thickness_in_the_terrace's_layers": 8.1, "cell_ang": [[2.769, 0.0, 0.0], [0.0, 8.308, 0.0], [0.0, 0.0, 29.0]], "upper_face's_atoms_that_lack_neighbours": ["Pt at 1.38 4.93 22.81; 7 neighbours; moved by +0.00 -0.15 -0.18; bonds -2.5%; d centre -2.66 eV", "Pt at 0.00 2.70 22.30; 9 neighbours; moved by +0.00 -0.07 -0.04; bonds -1.0%; d centre -2.88 eV", "Pt at 1.38 0.51 21.74; 9 neighbours; moved by +0.00 +0.04 +0.06; bonds -1.0%; d centre -2.87 eV", "Pt at 0.00 6.57 21.18; 11 neighbours; moved by +0.00 +0.11 +0.15; bonds +0.5%; d centre -3.12 eV"]}}, "bulk_lattices_ang": {"r²SCAN+rVV10": {"a": 3.935}, "PBEsol": {"a": 3.917}, "RPBE": {"a": 3.991}, "LDA": {"a": 3.902}}, "run_times": ["r²SCAN+rVV10 fit of a bulk lattice, in VASP (1 atoms): 153 s on 16 vCPUs (AMD EPYC).", "PBEsol fit of a bulk lattice, in VASP (1 atoms): 38 s on 16 vCPUs (AMD EPYC).", "RPBE fit of a bulk lattice, in VASP (1 atoms): 43 s on 16 vCPUs (AMD EPYC).", "LDA fit of a bulk lattice, in VASP (1 atoms): 37 s on 16 vCPUs (AMD EPYC).", "PBEsol relaxation of a slab, in VASP, 10 runs (4 to 27 atoms): 54 to 440 s each on 16 vCPUs (AMD EPYC, Intel Xeon).", "r²SCAN+rVV10 single point of a slab, in VASP, 9 runs (4 to 27 atoms): 139 to 1,950 s each on 16 vCPUs (AMD EPYC, Intel Xeon).", "PBEsol relaxation of a slab, in VASP, 4 runs (35 to 88 atoms): 454 to 2,857 s each on 32 vCPUs (AMD EPYC, Intel Xeon).", "r²SCAN+rVV10 single point of a slab, in VASP, 2 runs (46 to 66 atoms): 917 to 9,559 s each on 32 vCPUs (AMD EPYC).", "PBEsol single point of a slab, in VASP, 11 runs (4 to 27 atoms): 28 to 688 s each on 16 vCPUs (AMD EPYC, Intel Xeon).", "PBEsol single point of a slab, in VASP, 5 runs (35 to 88 atoms): 750 to 11,090 s each on 32 vCPUs (AMD EPYC, Intel Xeon).", "RPBE single point of a slab, in VASP, 9 runs (4 to 27 atoms): 38 to 848 s each on 16 vCPUs (AMD EPYC, Intel Xeon).", "RPBE single point of a slab, in VASP (66 atoms): 3,482 s on 32 vCPUs (AMD EPYC).", "LDA single point of a slab, in VASP, 9 runs (4 to 27 atoms): 36 to 594 s each on 16 vCPUs (AMD EPYC, Intel Xeon).", "LDA single point of a slab, in VASP (66 atoms): 4,493 s on 32 vCPUs (AMD EPYC).", "PBEsol relaxation of a slab, in VASP, which ended unfinished (88 atoms): 7,268 s on 32 vCPUs (AMD EPYC)."]}